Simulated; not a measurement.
{"formula": "Pd6AuIn2", "space_group": "C2/m", "property": "plasma frequency and Fermi velocity", "method": {"name": "r²SCAN", "program": "The DFT code and BoltzTraP2 26.3.1", "known_error": "In our tests on 28 metals, its plasma frequencies missed the measured ones by 13% in the median and were mostly too high, most of all in the magnets Fe and FeSn, at 1.7 and 2.6 times the measured."}, "notes": ["BoltzTraP2 interpolated the bands from 8190 irreducible k-points. The sums over the Fermi surface are at 300 K, without spin–orbit coupling. The plasma frequency is Drude's, unscreened. All electrons are taken to have one mean free path λ, which isn't calculated. Correlations that make electrons heavier are left out."], "structure": {"cell": {"a": 7.564, "b": 4.681, "c": 8.311, "beta": 96.09}, "sites": [["Pd", "4i", 0.0041, 0, 0.3336], ["Pd", "4i", 0.3303, 0, 0.5525], ["Pd", "4i", 0.3308, 0, 0.8894], ["Au", "2a", 0, 0, 0], ["In", "4i", 0.3389, 0, 0.2299]], "relaxed_in": "r²SCAN", "starting_structure": "a calculated one from the Alexandria database"}, "values": {"plasma_frequency_eV": 5.71, "rms_fermi_velocity_1e5_m_per_s": 6.98, "resistivity_times_mean_free_path_1e-16_ohm_m2": 11.3, "lowest_plasma_frequency_eV": 5.37, "highest_plasma_frequency_eV": 5.93, "resistivity_times_mean_free_path_along_best_axis_1e-16_ohm_m2": 11.0, "resistivity_times_mean_free_path_along_worst_axis_1e-16_ohm_m2": 11.8}, "ground_state": {"method": "r²SCAN", "program": "dft", "energy_above_hull_meV_per_atom": 50, "magnetic_order": "none"}, "notes_on_the_results": {"notes": ["The plasma frequency is 5.93 eV at 5° from c, 5.81 along b and 5.37 at 5° from the normal to the bc plane, with a root mean square of 5.71. On their own k-mesh, these sums have 0.42 states per eV and atom at the Fermi level.", "The resistivity times λ is 11.0 × 10⁻¹⁶ Ω m² at 17° from [101], 11.3 along b and 11.8 at 22° from a, with a harmonic mean of 11.3."]}, "run_times": {"this_property": ["r²SCAN single point with band energies, 18 runs (9 atoms, 324 k-points): from 12 s (bands at 320 k-points) to 73 s (bands at 1,045 k-points) on 16 vCPUs, summing to 7.5 min.", "BoltzTraP2, band interpolation and Boltzmann transport, 4 runs (9 atoms, 5 bands): from 12 s (148 irreducible k-points) to 69 s (2,835 irreducible k-points) on 4 vCPUs, summing to 1.9 min.", "BoltzTraP2, band interpolation and Boltzmann transport (9 atoms, 5 bands, 8,190 irreducible k-points): 2.7 min on 32 vCPUs (Intel Xeon).", "Together these used 3.6 vCPU-hours."]}}